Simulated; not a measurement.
{"title": "Selective deposition: a molecule's loss from a full layer of Si(nPr)(OMe)₃ [trimethoxy(propyl)silane] on amorphous TiO₂ with 4.1 OH per nm², by H₂ [hydrogen]", "notation": "A star marks what is bound to the surface. Where an atom or a bond is called the face's, it may be the layer's.", "scope": "Only a few sorts of loss were searched, and “the by-product” is whatever leaves the layer. No other isomer of what leaves was searched.", "series": [{"series": "Selective deposition: a molecule's loss from a layer of Si(nPr)(OMe)₃ [trimethoxy(propyl)silane] on each surface, by H₂ [hydrogen]", "what_changes": "the surface"}, {"series": "Selective deposition: a molecule's loss from a layer of each inhibitor on amorphous TiO₂ with 4.1 OH per nm², by H₂ [hydrogen]", "what_changes": "the inhibitor"}, {"series": "Selective deposition: a molecule's loss from a layer of Si(nPr)(OMe)₃ [trimethoxy(propyl)silane] on amorphous TiO₂ with 4.1 OH per nm², by each co-reactant", "what_changes": "the co-reactant"}], "method": {"slab": "The slab is a free film of fixed area, which a learned potential quenched from the melt and r²SCAN+rVV10 relaxed. Its lower part is held, and its back is bare. r²SCAN+rVV10 chose the places of three split water molecules on top, and found none of the potential's annealed forms lower. It carries a layer of SiC₅H₁₃O₂ from Si(nPr)(OMe)₃, held by Si–O and O–Ti bonds, in place of some of the face's H (Si(nPr)(OMe)₃ + H* → SiC₅H₁₃O₂* + CH₄O), with 3 in the cell, or 2.0 per nm². Learned potentials proposed that packing, and it's full by our own criterion. For each sort of loss up to three molecules were tried, from the half that the potential finds better held (or the nearest pairs, for a disulfide), and the easiest is given. A weaker one may go sooner, and the last ones later. For this record DFT relaxed all but the 47 held atoms of the slab's 177 (Ti₃₆Si₃C₁₅H₄₂O₈₁), in a periodic cell of 13.00 by 13.00 Å at 120° (1.46 nm²) that is 32.5 Å high.", "dft": "Plane-wave PAW DFT, with a cutoff of 540 eV (around which the plane waves fade out), the Γ point alone, Gaussian smearing of 0.01 eV and a dipole correction. Each gas is one molecule in a box, at the same cutoff. Structures were converged on r²SCAN+rVV10's own forces, to 0.03 eV/Å unless a doubt says otherwise, by our optimiser, in which a learned potential only chooses the next point. Each energy is then a single point with a search for lower electronic states, magnetic ones included. The values in HSE06-D3(BJ), optB88-vdW, rev-vdW-DF2 and ωB97M-V are such single points on r²SCAN+rVV10's structures, and not those methods' own minima or saddles.", "search_for_poses": "The bound state is the lowest unreacted one that the searches for reactions met, so only places near the reacting sites were tried.", "search_for_reactions": "The sorts of reaction were chosen by rule, from the molecule's groups and the face's sites. Each was searched with the potential PET-MAD (PET-MAD-S 1.6, learned from r²SCAN without spin), with D3(BJ) added, from many docked starts at a few sites of each kind, by climbing from half-made bonds and by driving them. DFT followed the likeliest paths of the likeliest sorts, going by their tops and by how firmly their products are held. A product is its own path's, and a lower one may lie at another site. A saddle has a negative curvature in DFT, and was followed down on both sides. No barrier was searched for between the gas, the bound state and a path's own start. A lower path, or another reaction altogether, may exist.", "warnings": "The optimiser's points go through the program's interface for dynamics, which can warn of a trajectory's energy whenever the search jumps to an unrelated structure. A real change of electronic state at a given structure shows against its single point, and is then listed as a doubt.", "states": "All of these are r²SCAN+rVV10's, unless a key names another method. An atom's number is its place in the cell, and a bonded neighbour is any atom within about 1.3 times the sum of the covalent radii, which at a saddle can be a mere contact. Energies count from the surface before the step, with any arriving gas far away. An imaginary wavenumber is from DFT's curvature along a direction that the optimiser's model gave, so its size is a lower limit. A slab's gap and edges are those of the whole thin slab at its k-points, surface states and underside included, so they aren't the material's own. Where a molecule has no bound empty level, its LUMO is a state of its box. The dipole is the whole cell's, and is positive where its positive end is on top. Lists of vibrations hold the other atoms still, and so can give a smaller imaginary one. Positions are those of the molecule and the atoms that hold it, with the vacuum along +z."}, "known_errors": ["This method's transition states missed our check against measurements: r²SCAN+rVV10 put 18 of 19, mostly of small molecules on silicon and metals, lower against the gas than experiments do, and was off by 0.38 eV on average (76% of their mean size, or 3.7 decades in a rate at 250 °C), and rev-vdW-DF2 by 0.30 eV (59%). A second check judged r²SCAN+rVV10's mean errors by pass marks that we fixed beforehand. Its measurements are mostly of small molecules, and its desorptions mostly of weakly bound ones, near 200 K. The 55 free-energy barriers to desorption from metals were 22% off, mostly too high, which passes, but is no better than guessing one value for all (rev-vdW-DF2 was 30% off, mostly too low, and misses). Without Au and Ag r²SCAN+rVV10's error is 32%, which would miss. The 31 on bare oxides and graphite were 18% off, which passes (rev-vdW-DF2 was 29% off, and misses). The 20 prefactors of desorption were 1.5 decades off, mostly too high, which only just passes, but is no better than guessing one value for all. The 16 free-energy barriers to a first reaction on metals were 26% off, mostly too low, which misses (rev-vdW-DF2 was 26% off, mostly too low, and misses). The 14 free-energy barriers to a layer's decomposition on metals were 51% off, mostly too high, which misses, and is no better than guessing one value for all (rev-vdW-DF2 was 50% off, and misses). The worst was four times too high, in a perfect layer that left its fragments no free site, and 3 more layers gave no value. The 10 chances that a precursor reacts at a collision were 4.2 decades off, too high in 8, which misses, and is no better than guessing one value for all (rev-vdW-DF2 was 4.0 decades off, too high in 8, and misses). About half of those references are our estimates from the dose that saturates a face, whereas the calculation is for its best site. The 12 chances that H₂ or CH₄ reacts at a collision with a metal were 1.6 decades off, too high in 12, which passes (rev-vdW-DF2 was 1.0 decades off, too high in 10, and passes). The 43 full layers' densities were 27% off, which misses. On metals the outcome was right for 42 of 43 molecules that react on heating, and 18 of 27 that leave whole, which misses. Another 5 of its slowest cases hadn't ended. No rate was checked for a precursor of Mo, Ru or Hf, on a native oxide, or for any precursor on a layer.", "Outside the rates, energies are electronic ones, extrapolated to no smearing, with no zero-point, thermal or entropy terms and no spin–orbit coupling. They hold for this slab and coverage, and the slab's size wasn't varied for this case.", "The layer is one small, perfect patch, and its neighbours' rearranging adds noise to every energy. A molecule beside a gap, a step or an earlier loss may go much sooner. One that has made further bonds to the face or to its neighbours, which this layer leaves out, may go much later.", "These are calculated steps on ideal slabs, and no forecast of whether or where a film grows, even where the methods agree. A rule that we built on such steps called 22 of 50 published cases of selective deposition rightly (44%), where always saying “no selectivity” gets 25."], "doubts": ["Some of these results are doubtful; see the notes after them."], "binding": {"value": {"quantity": "adsorption energy, which is negative where it binds. With its sign turned it's the barrier to desorption, if none lies in the way of adsorption", "eV": {"r²SCAN+rVV10": -0.11, "HSE06-D3(BJ)": -0.11, "optB88-vdW": -0.1, "rev-vdW-DF2": -0.06, "ωB97M-V": -0.14}, "agreement": "The slab's 5 methods with dispersion agree on the sign, and span 0.08 eV, or 73% of r²SCAN+rVV10's value."}, "held_by": "no bond or hydrogen bond, going by distances", "shortest_distances_Å": {"its H to the face's Ti": 2.49}, "states": {"the surface alone": {"bonded_neighbours_Å": {"Ti100": "O11 1.77, O113 1.84, O89 1.89, O71 1.90, O50 2.12"}, "bader_charges_e": {"Ti100": 2.33}, "gap_eV": {"r²SCAN+rVV10": 2.7, "HSE06-D3(BJ)": 3.85}, "band_edges_from_the_vacuum_eV": {"r²SCAN+rVV10": {"highest_filled": -6.54, "lowest_empty": -3.84}, "HSE06-D3(BJ)": {"highest_filled": -7.26, "lowest_empty": -3.4}}, "dipole_e_Å": 0.92}, "the free molecule": {"bonded_neighbours_Å": {"H178": "H179 0.74", "H179": "H178 0.74"}, "bader_charges_e": {"H178": 0.0, "H179": 0.0}, "homo_lumo_gap_eV": {"r²SCAN+rVV10": 10.91, "HSE06-D3(BJ)": 11.49}}, "the bound molecule": {"bonded_neighbours_Å": {"Ti100": "O11 1.78, O113 1.84, O89 1.89, O71 1.91, O50 2.13", "H178": "H179 0.75", "H179": "H178 0.75"}, "bader_charges_e": {"Ti100": 2.34, "H178": 0.01, "H179": 0.0, "sum over the atoms from the gas": 0.01}, "gap_eV": {"r²SCAN+rVV10": 2.73, "HSE06-D3(BJ)": 3.89}, "dipole_e_Å": 0.96}}, "vibrations": {"method": "r²SCAN+rVV10, harmonic, with imaginary wavenumbers written as negative", "moving_atoms": "H2", "zero_point_energy_less_the_reactants_eV": 0.1, "wavenumbers_per_cm": [4313, 630, 365, 291, 266, 209]}, "positions_Å": "O11 -1.14 9.17 14.02; O50 0.43 6.84 13.81; O71 -1.67 6.86 15.54; O89 1.46 8.77 15.17; Ti100 -0.33 8.19 15.26; O113 -0.60 9.07 16.86; H178 1.20 6.73 16.58; H179 0.56 6.36 16.74"}, "reactions": [{"sort": "the group's replacement by the co-reactant", "equation": "C₅H₁₃O₃Si* + H₂ → C₅H₁₄O₃Si + H*", "reacting_bonds": {"where_the_path's_search_began": "at a Ti atom bonded to five O, for the second molecule that was tried", "bonds_to_form": ["H179–O113", "H178–Ti100"], "bonds_to_break": ["H178–H179"], "bonds_free_to_break_or_stay": ["O132–Ti28", "O113–Ti100"]}, "outcome": "One saddle was found on the path.", "values": [{"quantity": "barrier, from the bound molecule to the highest saddle", "eV": {"r²SCAN+rVV10": 1.9, "HSE06-D3(BJ)": 1.81, "optB88-vdW": 1.92, "rev-vdW-DF2": 1.85, "ωB97M-V": 1.96}, "agreement": "The slab's 5 methods with dispersion span 0.15 eV, or 8% of r²SCAN+rVV10's value."}, {"quantity": "energy of the highest saddle, from the reactants apart", "eV": {"r²SCAN+rVV10": 1.79, "HSE06-D3(BJ)": 1.7, "optB88-vdW": 1.81, "rev-vdW-DF2": 1.78, "ωB97M-V": 1.82}, "agreement": "The slab's 5 methods with dispersion agree on the sign, and span 0.12 eV, or 7% of r²SCAN+rVV10's value."}, {"quantity": "reaction energy with all the products on the surface, from the reactants apart", "eV": {"r²SCAN+rVV10": 1.61, "HSE06-D3(BJ)": 1.47, "optB88-vdW": 1.63, "rev-vdW-DF2": 1.58, "ωB97M-V": 1.57}, "agreement": "The slab's 5 methods with dispersion agree on the sign, and span 0.16 eV, or 10% of r²SCAN+rVV10's value."}, {"quantity": "reaction energy with the by-product in the gas, from the reactants apart", "eV": {"r²SCAN+rVV10": 2.79, "HSE06-D3(BJ)": 2.62, "optB88-vdW": 2.9, "rev-vdW-DF2": 2.53, "ωB97M-V": 2.71}, "agreement": "The slab's 5 methods with dispersion agree on the sign, and span 0.37 eV, or 13% of r²SCAN+rVV10's value."}, {"quantity": "desorption energy of the by-product, which includes the surface's relaxation afterwards, with no barrier searched for", "eV": {"r²SCAN+rVV10": 1.18, "HSE06-D3(BJ)": 1.15, "optB88-vdW": 1.27, "rev-vdW-DF2": 0.95, "ωB97M-V": 1.14}, "agreement": "The slab's 5 methods with dispersion agree on the sign, and span 0.32 eV, or 27% of r²SCAN+rVV10's value."}], "states": [{"state": "the path's start", "is": "a minimum", "energy_eV": -0.11, "lengths_Å": {"H179–O113": 2.95, "H178–Ti100": 2.49, "H178–H179": 0.75, "O132–Ti28": 2.24, "O113–Ti100": 1.84}, "bonded_neighbours_Å": {"Ti28": "O89 1.77, O38 1.83, O14 1.94, O102 2.07, O110 2.12, O132 2.24", "Ti100": "O11 1.78, O113 1.84, O89 1.89, O71 1.91, O50 2.13", "O113": "Si115 1.61, Ti100 1.84", "O132": "C131 1.45, Si115 1.69, Ti28 2.24", "H178": "H179 0.75", "H179": "H178 0.75"}, "bader_charges_e": {"Ti28": 2.34, "Ti100": 2.34, "O113": -1.44, "O132": -1.39, "H178": 0.01, "H179": 0.0, "sum over the atoms from the gas": 0.01}, "gap_eV": {"r²SCAN+rVV10": 2.73, "HSE06-D3(BJ)": 3.89}, "dipole_e_Å": 0.96}, {"state": "the saddle", "is": "a saddle", "energy_eV": 1.79, "lengths_Å": {"H179–O113": 1.02, "H178–Ti100": 1.77, "H178–H179": 1.3, "O132–Ti28": 2.26, "O113–Ti100": 2.68}, "angles_deg": {"H178–H179–O113": 155, "Ti100–O113–H179": 52, "H179–H178–Ti100": 91, "O113–Ti100–H178": 57}, "imaginary_wavenumber_per_cm": 38, "bonded_neighbours_Å": {"Ti28": "O89 1.78, O38 1.82, O14 1.95, O102 2.06, O110 2.11, O132 2.26", "Ti100": "H178 1.77, O11 1.83, O89 1.86, O71 1.92, O50 1.96", "O113": "H179 1.02, Si115 1.63", "O132": "C131 1.45, Si115 1.69, Ti28 2.26", "H178": "Ti100 1.77", "H179": "O113 1.02"}, "bader_charges_e": {"Ti28": 2.35, "Ti100": 2.25, "O113": -1.45, "O132": -1.39, "H178": -0.44, "H179": 0.54}, "gap_eV": {"r²SCAN+rVV10": 2.43, "HSE06-D3(BJ)": 3.52}, "dipole_e_Å": 0.87}, {"state": "the path's end", "is": "a minimum", "energy_eV": 1.61, "lengths_Å": {"H179–O113": 0.99, "H178–Ti100": 1.73, "H178–H179": 1.38, "O132–Ti28": 2.27, "O113–Ti100": 3.64}, "bonded_neighbours_Å": {"Ti28": "O89 1.78, O38 1.82, O14 1.97, O102 2.05, O110 2.10, O132 2.27", "Ti100": "H178 1.73, O11 1.77, O89 1.86, O71 1.91, O50 2.04", "O113": "H179 0.99, Si115 1.62", "O132": "C131 1.45, Si115 1.70, Ti28 2.27", "H178": "Ti100 1.73", "H179": "O113 0.99"}, "bader_charges_e": {"Ti28": 2.35, "Ti100": 2.23, "O113": -1.47, "O132": -1.39, "H178": -0.47, "H179": 0.58}, "gap_eV": {"r²SCAN+rVV10": 2.55, "HSE06-D3(BJ)": 3.66}, "dipole_e_Å": 0.76}, {"state": "the surface after the step", "is": "a minimum", "lengths_Å": {"H178–Ti100": 1.72}, "bonded_neighbours_Å": {"Ti28": "O89 1.77, O38 1.82, O14 1.87, O110 2.06, O102 2.06", "Ti100": "H178 1.72, O11 1.77, O89 1.86, O71 1.90, O50 2.14", "H178": "Ti100 1.72"}, "bader_charges_e": {"Ti28": 2.32, "Ti100": 2.21, "H178": -0.46}, "gap_eV": {"r²SCAN+rVV10": 2.32, "HSE06-D3(BJ)": 3.46}, "band_edges_from_the_vacuum_eV": {"r²SCAN+rVV10": {"highest_filled": -6.58, "lowest_empty": -4.25}, "HSE06-D3(BJ)": {"highest_filled": -7.25, "lowest_empty": -3.8}}, "dipole_e_Å": 0.59}, {"state": "the leaving gas", "is": "a molecule of SiC₅H₁₄O₃", "lengths_Å": {"H179–O113": 0.96}, "bonded_neighbours_Å": {"O113": "H179 0.96, Si115 1.64", "O132": "C131 1.42, Si115 1.64", "H179": "O113 0.96"}, "bader_charges_e": {"O113": -1.43, "O132": -1.42, "H179": 0.6}, "homo_lumo_gap_eV": {"r²SCAN+rVV10": 6.56, "HSE06-D3(BJ)": 7.05}}], "vibrations_at_its_top": {"method": "r²SCAN+rVV10, harmonic, with imaginary wavenumbers written as negative", "moving_atoms": "C5H15O3Si", "zero_point_energy_less_the_reactants_eV": 0.19, "wavenumbers_per_cm": [3142, 3133, 3100, 3100, 3084, 3064, 3061, 3061, 3044, 3023, 3014, 3004, 2994, 2673, 1508, 1503, 1500, 1496, 1494, 1488, 1486, 1478, 1476, 1461, 1427, 1402, 1362, 1325, 1296, 1239, 1212, 1206, 1203, 1176, 1167, 1130, 1093, 1073, 1042, 1017, 999, 914, 892, 819, 811, 777, 743, 714, 653, 636, 462, 424, 378, 341, 301, 294, 260, 226, 218, 194, 186, 164, 146, 130, 115, 106, 93, 79, 66, 59, 48, -28]}, "positions_Å": {"the saddle": "O11 -0.97 9.35 14.23; O14 3.47 10.55 14.12; Ti28 2.70 9.99 15.82; O38 4.14 9.02 16.38; O50 0.46 6.78 13.79; O71 -1.72 6.93 15.48; O89 1.54 8.75 15.31; Ti100 -0.16 8.01 15.19; O102 1.38 11.56 15.67; O110 3.49 11.69 16.79; O113 -0.62 9.58 17.32; Si115 0.39 10.19 18.45; C116 1.31 12.44 20.93; C117 1.28 12.73 19.43; C118 0.14 12.01 18.69; H119 2.13 12.97 21.41; H120 0.37 12.76 21.40; H121 1.42 11.38 21.14; H122 1.18 13.80 19.27; H123 2.24 12.45 18.99; H124 -0.80 12.15 19.23; H125 0.00 12.45 17.70; C126 0.19 8.04 20.05; O127 0.17 9.45 19.89; H128 0.18 7.82 21.12; H129 1.08 7.59 19.60; H130 -0.70 7.58 19.59; C131 2.98 9.62 18.93; O132 1.94 9.79 17.94; H133 2.55 9.70 19.93; H134 3.44 8.64 18.80; H135 3.73 10.40 18.79; H178 0.08 7.47 16.86; H179 -0.44 8.57 17.30", "the surface after the step": "O11 -1.15 9.21 14.03; O14 3.44 10.48 14.00; Ti28 2.70 10.03 15.66; O38 4.00 8.99 16.41; O50 0.55 6.84 13.88; O71 -1.66 6.86 15.54; O89 1.38 8.86 15.46; Ti100 -0.35 8.21 15.25; O102 1.37 11.59 15.58; O110 3.26 11.56 16.91; H178 -0.75 8.85 16.79"}}, {"sort": "the group's removal with the co-reactant", "equation": "C₅H₁₃O₂Si* + H₂ → C₅H₁₄O₂Si + H*", "reacting_bonds": {"where_the_path's_search_began": "with its hydrogen going to an O atom bonded to one Si and one Ti, for the second molecule that was tried", "bonds_to_form": ["Si115–H178", "H179–O113"], "bonds_to_break": ["H178–H179", "Si115–O113"], "bonds_free_to_break_or_stay": ["O132–Ti28"]}, "outcome": "Two saddles were found on the path. The product has a lower form, which a learned potential found and DFT relaxed, and the way to it wasn't calculated.", "values": [{"quantity": "barrier, from the bound molecule to the highest saddle", "eV": {"r²SCAN+rVV10": 2.28, "HSE06-D3(BJ)": 2.25, "optB88-vdW": 2.34, "rev-vdW-DF2": 2.21, "ωB97M-V": 2.47}, "agreement": "The slab's 5 methods with dispersion span 0.26 eV, or 11% of r²SCAN+rVV10's value."}, {"quantity": "energy of the highest saddle, from the reactants apart", "eV": {"r²SCAN+rVV10": 2.17, "HSE06-D3(BJ)": 2.15, "optB88-vdW": 2.24, "rev-vdW-DF2": 2.15, "ωB97M-V": 2.33}, "agreement": "The slab's 5 methods with dispersion agree on the sign, and span 0.18 eV, or 8% of r²SCAN+rVV10's value."}, {"quantity": "reaction energy with all the products on the surface, from the reactants apart", "eV": {"r²SCAN+rVV10": 1.34, "HSE06-D3(BJ)": 1.22, "optB88-vdW": 1.26, "rev-vdW-DF2": 1.26, "ωB97M-V": 1.31}, "agreement": "The slab's 5 methods with dispersion agree on the sign, and span 0.12 eV, or 9% of r²SCAN+rVV10's value."}, {"quantity": "reaction energy with the by-product in the gas, from the reactants apart", "eV": {"r²SCAN+rVV10": 2.44, "HSE06-D3(BJ)": 2.32, "optB88-vdW": 2.5, "rev-vdW-DF2": 2.15, "ωB97M-V": 2.5}, "agreement": "The slab's 5 methods with dispersion agree on the sign, and span 0.35 eV, or 14% of r²SCAN+rVV10's value."}, {"quantity": "the same, with the product in its settled form", "eV": {"r²SCAN+rVV10": 2.32, "HSE06-D3(BJ)": 2.19, "optB88-vdW": 2.35, "rev-vdW-DF2": 1.96, "ωB97M-V": 2.44}, "agreement": "The slab's 5 methods with dispersion agree on the sign, and span 0.48 eV, or 21% of r²SCAN+rVV10's value."}, {"quantity": "desorption energy of the by-product, which includes the surface's relaxation afterwards, with no barrier searched for", "eV": {"r²SCAN+rVV10": 1.09, "HSE06-D3(BJ)": 1.1, "optB88-vdW": 1.23, "rev-vdW-DF2": 0.89, "ωB97M-V": 1.19}, "agreement": "The slab's 5 methods with dispersion agree on the sign, and span 0.34 eV, or 31% of r²SCAN+rVV10's value."}], "notes": ["Where two minima follow each other on the path, the saddle between them wasn't located. They can differ in conformation or in bonding."], "states": [{"state": "saddle 1", "is": "a saddle", "energy_eV": 2.17, "lengths_Å": {"Si115–H178": 1.76, "H179–O113": 1.1, "H178–H179": 1.19, "Si115–O113": 1.74, "O132–Ti28": 2.14}, "angles_deg": {"H179–H178–Si115": 75, "O113–Si115–H178": 74, "H178–H179–O113": 133, "Si115–O113–H179": 78}, "imaginary_wavenumber_per_cm": 920, "bonded_neighbours_Å": {"Ti28": "O89 1.78, O38 1.82, O14 2.03, O102 2.07, O110 2.12, O132 2.14", "O113": "H179 1.10, Si115 1.74, Ti100 1.94", "Si115": "O127 1.64, O113 1.74, O132 1.77, H178 1.76, H179 1.85, C118 1.88", "O132": "C131 1.45, Si115 1.77, Ti28 2.14", "H178": "Si115 1.76", "H179": "O113 1.10, Si115 1.85"}, "bader_charges_e": {"Ti28": 2.36, "O113": -1.4, "Si115": 3.14, "O132": -1.34, "H178": -0.58, "H179": 0.52}, "gap_eV": {"r²SCAN+rVV10": 2.0, "HSE06-D3(BJ)": 2.97}, "dipole_e_Å": 0.81}, {"state": "the path's end", "is": "a minimum", "energy_eV": 1.34, "lengths_Å": {"Si115–H178": 1.48, "H179–O113": 0.96, "H178–H179": 3.44, "Si115–O113": 3.2, "O132–Ti28": 2.24}, "bonded_neighbours_Å": {"Ti28": "O89 1.78, O38 1.83, O14 1.95, O102 2.06, O110 2.10, O132 2.24", "O113": "H179 0.96, Ti100 1.84", "Si115": "H178 1.48, O127 1.63, O132 1.69, C118 1.86", "O132": "C131 1.45, Si115 1.69, Ti28 2.24", "H178": "Si115 1.48", "H179": "O113 0.96"}, "bader_charges_e": {"Ti28": 2.35, "O113": -1.15, "Si115": 3.09, "O132": -1.39, "H178": -0.7, "H179": 0.57}, "gap_eV": {"r²SCAN+rVV10": 2.65, "HSE06-D3(BJ)": 3.81}, "dipole_e_Å": 0.87}, {"state": "the surface after the step", "is": "a minimum", "lengths_Å": {"H179–O113": 0.96}, "bonded_neighbours_Å": {"Ti28": "O89 1.77, O38 1.83, O14 1.86, O102 2.06, O110 2.06", "O113": "H179 0.96, Ti100 1.82", "H179": "O113 0.96"}, "bader_charges_e": {"Ti28": 2.32, "O113": -1.14, "H179": 0.58}, "gap_eV": {"r²SCAN+rVV10": 2.5, "HSE06-D3(BJ)": 3.66}, "band_edges_from_the_vacuum_eV": {"r²SCAN+rVV10": {"highest_filled": -6.59, "lowest_empty": -4.08}, "HSE06-D3(BJ)": {"highest_filled": -7.32, "lowest_empty": -3.65}}, "dipole_e_Å": 0.72}, {"state": "the settled product", "bonded_neighbours_Å": {"Ti28": "O89 1.78, O38 1.82, O14 1.86, O110 2.03, O102 2.08", "O113": "H179 0.96, Ti100 1.82", "H179": "O113 0.96"}, "bader_charges_e": {"Ti28": 2.31, "O113": -1.14, "H179": 0.59}, "gap_eV": {"r²SCAN+rVV10": 2.4, "HSE06-D3(BJ)": 3.55}, "dipole_e_Å": 0.68}]}], "rates": {"about": "Rates are by transition-state theory, from each named method's energies on r²SCAN+rVV10's structures, with a value for each temperature. The spread is the range of the methods' logarithms. rev-vdW-DF2 and optB88-vdW are close kin, so their agreement shows little. Gases are ideal, with their translation, rigid rotation, symmetry number and spin. Calculated vibrations are r²SCAN+rVV10's harmonic ones, of the whole molecule and of the surface's light atoms that it engages. A small imaginary one counts as real, and any under 50 cm⁻¹ is raised to that. Estimated vibrations come from a rule of ours, which turns a gas's rigid motions into soft vibrations and is fitted to calculated ones, so their prefactors are only typical ones. On 919 calculated states, most of them outside that fit, it misses the free energy's thermal part by 12% on average (about 13-fold in a rate at 280 °C), and by far more with bulky ligands, so it's shifted to match a like calculated state where there is one. Every site is taken to cover 0.2 nm², to match the calculated one, to ignore its neighbours and to trap each molecule that strikes it while it's empty. Desorption follows from that by detailed balance. “At once” marks a constant over kT/h, about 10¹³ s⁻¹, where this theory fails and no spread is given. A reaction's rate is how fast an unreacted site is converted for good, if that were its only reaction. A layer's group that leaves as a molecule counts as lost only once it's in the gas. The rate includes the wait for a molecule, so it can't exceed the collisions, and methods that all reach that limit may still differ on the barrier. Tunnelling, other conformers and a weakly bound molecule's free gliding are left out, so the spread isn't the whole error. These are single steps on an ideal face, and not rates of growth.", "celsius": [150, 250, 350, 450], "gas_pressure_Pa": 10, "log10_collisions_with_a_site_per_second": [5.3, 5.2, 5.2, 5.1], "the_whole_molecule": {"vibrations": "calculated", "entropy_of_adsorption_J_per_mol_K_at_250_C_and_1_bar": -99, "desorption": {"log10_rate_constant_per_second": {"r²SCAN+rVV10": ["at once", "at once", "at once", "at once"], "rev-vdW-DF2": ["at once", "at once", "at once", "at once"], "optB88-vdW": ["at once", "at once", "at once", "at once"], "HSE06-D3(BJ)": ["at once", "at once", "at once", "at once"], "ωB97M-V": ["at once", "at once", "at once", "at once"]}}, "log10_share_of_sites_taken_if_it_did_not_react": {"r²SCAN+rVV10": [-8.8, -8.9, -8.9, -8.9], "rev-vdW-DF2": [-9.4, -9.4, -9.3, -9.3], "optB88-vdW": [-8.9, -8.9, -9.0, -9.0], "HSE06-D3(BJ)": [-8.8, -8.9, -8.9, -9.0], "ωB97M-V": [-8.4, -8.6, -8.7, -8.7], "spread": [1.0, 0.8, 0.6, 0.6]}}, "reactions": [{"equation": "C₅H₁₃O₃Si* + H₂ → C₅H₁₄O₃Si + H*", "vibrations": "calculated and estimated", "over_its_transition_state_from_the_bound_molecule": {"log10_prefactor_per_second_at_250_C": 11.3, "arrhenius_activation_energy_eV_at_250_C": {"r²SCAN+rVV10": 1.92, "rev-vdW-DF2": 1.86, "optB88-vdW": 1.94, "HSE06-D3(BJ)": 1.83, "ωB97M-V": 1.98}, "log10_rate_constant_per_second": {"r²SCAN+rVV10": [-11.6, -7.2, -4.3, -2.1], "rev-vdW-DF2": [-10.9, -6.7, -3.8, -1.7], "optB88-vdW": [-11.8, -7.4, -4.4, -2.2], "HSE06-D3(BJ)": [-10.5, -6.3, -3.5, -1.5], "ωB97M-V": [-12.3, -7.8, -4.7, -2.5], "spread": [1.8, 1.5, 1.2, 1.0]}}, "log10_reverse_rate_constant_per_second": {"r²SCAN+rVV10": [11.9, 12.3, 12.6, 12.8], "rev-vdW-DF2": [11.5, 12.0, 12.4, 12.6], "optB88-vdW": [11.7, 12.2, 12.5, 12.7], "HSE06-D3(BJ)": [11.2, 11.7, 12.1, 12.4], "ωB97M-V": [11.0, 11.6, 12.0, 12.3], "spread": [0.9, 0.7, 0.6, 0.5]}, "desorption_of_its_by_product": {"log10_prefactor_per_second_at_250_C": 21.8, "arrhenius_activation_energy_eV_at_250_C": {"r²SCAN+rVV10": 1.02, "optB88-vdW": 1.12, "HSE06-D3(BJ)": 0.99, "ωB97M-V": 0.98}, "log10_rate_constant_per_second": {"r²SCAN+rVV10": [9.6, 11.9, "at once", "at once"], "rev-vdW-DF2": [12.3, "at once", "at once", "at once"], "optB88-vdW": [8.5, 11.0, 12.8, "at once"], "HSE06-D3(BJ)": [10.0, 12.2, "at once", "at once"], "ωB97M-V": [10.1, 12.3, "at once", "at once"], "spread": [3.8, null, null, null]}}, "log10_chance_that_a_colliding_molecule_reacts_before_it_leaves": {"r²SCAN+rVV10": [-27.9, -21.8, -18.4, -16.2], "rev-vdW-DF2": [-25.6, -21.2, -18.3, -16.2], "optB88-vdW": [-29.2, -22.7, -18.7, -16.4], "HSE06-D3(BJ)": [-25.8, -20.6, -17.6, -15.6], "ωB97M-V": [-27.0, -21.7, -18.6, -16.4], "spread": [3.6, 2.1, 1.1, 0.8]}, "log10_rate_per_site_per_second_if_it_were_the_only_reaction": {"r²SCAN+rVV10": [-22.7, -16.6, -13.2, -11.1], "rev-vdW-DF2": [-20.4, -16.0, -13.1, -11.0], "optB88-vdW": [-23.9, -17.5, -13.6, -11.3], "HSE06-D3(BJ)": [-20.6, -15.4, -12.5, -10.4], "ωB97M-V": [-21.7, -16.4, -13.4, -11.3], "spread": [3.5, 2.1, 1.1, 0.9]}}, {"equation": "C₅H₁₃O₂Si* + H₂ → C₅H₁₄O₂Si + H*", "vibrations": "calculated", "over_its_transition_state_from_the_bound_molecule": {"log10_prefactor_per_second_at_250_C": 11.8, "log10_rate_constant_per_second": {"r²SCAN+rVV10": [-14.9, -9.8, -6.3, -3.8], "rev-vdW-DF2": [-14.1, -9.1, -5.8, -3.3], "optB88-vdW": [-15.6, -10.3, -6.8, -4.2], "HSE06-D3(BJ)": [-14.6, -9.5, -6.1, -3.6], "ωB97M-V": [-17.2, -11.6, -7.9, -5.1], "spread": [3.1, 2.5, 2.1, 1.8]}}, "log10_rate_per_site_per_second_if_it_were_the_only_reaction": {"r²SCAN+rVV10": [-23.7, -18.7, -15.2, -12.8], "rev-vdW-DF2": [-23.5, -18.5, -15.1, -12.6], "optB88-vdW": [-24.5, -19.3, -15.8, -13.2], "HSE06-D3(BJ)": [-23.4, -18.4, -15.0, -12.6], "ωB97M-V": [-25.6, -20.2, -16.5, -13.9], "spread": [2.2, 1.8, 1.5, 1.3]}}]}, "notes_on_the_results": {"doubts": ["This is one patch of 1.5 nm² of one glass, whose sites differ from each other and from other patches'. It has a hollow about 5 Å deep. In r²SCAN+rVV10 its three water molecules gain 1.35, 1.05 and 0.44 eV in turn, so the last is too weakly bound to stay even in moist air, and the second would probably desorb in a hot, dry reactor.", "The layer is crowded, in that its weakest molecule gains 0.6 eV less than a lone one in r²SCAN+rVV10. Any one molecule's loss can relieve that, so a fast loss may only thin the layer."]}, "run_times": ["r²SCAN+rVV10 relaxation, with the learned potential PET-MAD choosing the steps, 10 runs (156 to 179 atoms): 64 to 812 s each on 16 vCPUs (AMD EPYC, Intel Xeon).", "r²SCAN+rVV10 single point, with a search for lower electronic states, 19 runs (156 to 179 atoms): 123 to 1,001 s each on 16 vCPUs (AMD EPYC, Intel Xeon).", "r²SCAN+rVV10 relaxation of a molecule in the DFT code, with the learned potential PET-MAD choosing the steps, 3 runs (2 to 23 atoms): 13 to 120 s each on 8 vCPUs (AMD EPYC, Intel Xeon).", "r²SCAN+rVV10 single point of a molecule in the DFT code, with a search for lower electronic states, 3 runs (2 to 23 atoms): 18 to 143 s each on 8 vCPUs (AMD EPYC, Intel Xeon).", "search for the step's paths with the learned potential PET-MAD and D3(BJ), 2 runs (179 atoms): 4,855 to 5,268 s each on 32 vCPUs (AMD EPYC).", "r²SCAN+rVV10 search for saddles and their ends in the DFT code, with the learned potential PET-MAD choosing the steps, 2 runs (179 atoms): 1,382 to 2,595 s each on 16 vCPUs (AMD EPYC, Intel Xeon).", "anneals by molecular dynamics, and relaxations with a learned potential, and not DFT, 2 runs (156 to 157 atoms): 28 to 58 s each on one shared H100.", "rev-vdW-DF2 single point of a molecule in the DFT code, with a search for lower electronic states, 3 runs (2 to 23 atoms): 10 to 86 s each on 8 vCPUs (AMD EPYC, Intel Xeon).", "optB88-vdW single point of a molecule in the DFT code, with a search for lower electronic states, 3 runs (2 to 23 atoms): 10 to 83 s each on 8 vCPUs (AMD EPYC, Intel Xeon).", "HSE06-D3(BJ) single point of a molecule in the DFT code, with a search for lower electronic states (2 atoms): 9 s on 8 vCPUs (AMD EPYC).", "ωB97M-V single point of a molecule in the DFT code, with a search for lower electronic states (2 atoms): 25 s on 8 vCPUs (AMD EPYC).", "HSE06-D3(BJ) single point of a molecule in the DFT code, with a search for lower electronic states, 2 runs (22 to 23 atoms): 26 to 77 s each on 16 vCPUs (AMD EPYC, Intel Xeon).", "ωB97M-V single point of a molecule in the DFT code, with a search for lower electronic states, 2 runs (22 to 23 atoms): 68 to 86 s each on 16 vCPUs (AMD EPYC).", "rev-vdW-DF2 single point, with a search for lower electronic states, 2 runs (157 to 177 atoms): 89 to 112 s each on 16 vCPUs (Intel Xeon).", "optB88-vdW single point, with a search for lower electronic states, 2 runs (157 to 177 atoms): 65 to 76 s each on 16 vCPUs (AMD EPYC).", "HSE06-D3(BJ) single point, with a search for lower electronic states, 2 runs (157 to 177 atoms): 755 to 890 s each on 16 vCPUs (AMD EPYC, Intel Xeon).", "ωB97M-V single point, with a search for lower electronic states, 2 runs (157 to 177 atoms): 2,641 to 5,259 s each on 16 vCPUs (Intel Xeon).", "rev-vdW-DF2 single points on 4 structures in the DFT code, with a search for lower electronic states (179 atoms): 997 s on 16 vCPUs (Intel Xeon).", "optB88-vdW single points on 4 structures in the DFT code, with a search for lower electronic states (179 atoms): 925 s on 16 vCPUs (Intel Xeon).", "HSE06-D3(BJ) single points on 4 structures in the DFT code, with a search for lower electronic states (179 atoms): 1,831 s on 16 vCPUs (AMD EPYC).", "ωB97M-V single points on 4 structures in the DFT code, with a search for lower electronic states (179 atoms): 22,322 s on 16 vCPUs (Intel Xeon).", "rev-vdW-DF2 single points on 5 structures in the DFT code, with a search for lower electronic states (179 atoms): 485 s on 16 vCPUs (Intel Xeon).", "optB88-vdW single points on 5 structures in the DFT code, with a search for lower electronic states (179 atoms): 443 s on 16 vCPUs (AMD EPYC).", "HSE06-D3(BJ) single points on 5 structures in the DFT code, with a search for lower electronic states (179 atoms): 8,883 s on 16 vCPUs (Intel Xeon).", "ωB97M-V single points on 5 structures in the DFT code, with a search for lower electronic states (179 atoms): 26,909 s on 16 vCPUs (Intel Xeon).", "r²SCAN+rVV10 force constants by finite differences in the DFT code, 10 runs (157 to 179 atoms): 348 to 3,416 s each on 16 vCPUs (AMD EPYC, Intel Xeon).", "r²SCAN+rVV10 force constants by finite differences in the DFT code, 2 runs (2 to 22 atoms): 25 to 1,745 s each on 8 vCPUs (AMD EPYC, Intel Xeon)."]}